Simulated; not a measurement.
{"property": "XPS core-level shifts at a defect", "host": "zinc-blende InP", "formula": "InP", "space_group": "F-43m", "defect": "O on a site of P next to Sn on a site of In", "symbol": "O_P–Sn_In(0)", "charge": 0, "series": ["Core-level shifts of Sn in zinc-blende InP", "Core-level shifts of O in zinc-blende InP", "Core-level shifts of the host's atoms around a guest on a site of P next to Sn on a site of In in zinc-blende InP"], "method": "Every value is calculated by DFT, and not measured, in the plane-wave PAW program VASP 6.6.1. The cell has 216 sites, on a lattice from r²SCAN in our DFT code, with one mean-value k-point, a cutoff of 410 eV and the PAW files In, O, P_GW and Sn_d. The In that gets a hole has In_d instead, whose d shell is in the valence, both with the hole and without, but not in the relaxation or the table of atoms. The start is the lowest state of this charge in an earlier search of many sites, shapes and spins, in r²SCAN and HSE06. Its relaxation is in the meta-GGA r²SCAN, as a closed shell. That state's bonds, charges and core levels are used to choose at most three atoms, within 5.5 Å of the defect. On that structure, r²SCAN, the screened hybrid HSE06 and the GGA PBEsol give each one's binding energy as the difference of two total energies (ΔSCF), without and with a whole core hole. Its electron leaves the cell, the valence electrons relax, and the atoms and the other core electrons are held. The hole has no spin, and there is no spin–orbit coupling. Such an energy holds a constant of the PAW file, so only its shift is given, from a reference in the same supercell. Our own code aligns each cell with the perfect one by its far atoms' core levels, and takes out the potential of a charged defect's images, as Kumagai and Oba's point charges (Phys. Rev. B 89, 195205) in the crystal's calculated static permittivity. Bader charges are from critic2, with the smooth valence density summed in the whole density's basins, so they can differ from all-electron ones. The warm-ups start from neutral atoms' density, which in a charged cell draws a harmless warning from VASP's mixer (BRMIX).", "definitions": "A positive shift is to a higher binding energy. It's that between two peaks of one sample, with one Fermi level, in the limit of few defects. A defect that moves the Fermi level also moves all the peaks together, which isn't counted. A charged defect's own potential is counted, with no screening by free carriers or by a nearby defect of the other sign. The initial-state part is from the Kohn–Sham core level in the ground state, and the screening part is the rest, which is negative where the electrons screen the hole better than at the reference. The final state is the one that an SCF with a closed shell reached, and there are no satellites, widths or intensities. Few atoms lie beside a dilute defect, so a shift doesn't show that its peak could be seen. A small v is a vacancy.", "lab_check": "This method missed its lab check, whose mark was a mean miss of 25%. On 36 shifts of a host's atom with one or two known bonds changed, r²SCAN's mean miss was 0.63 eV, or 56% of the measured shifts' mean size (59% in HSE06 and 52% in PBEsol). Of the 34 that were measured at 0.3 eV or more, it gave 33 the right sign and 1 almost no shift, but it gave the smaller shift of Si–H in silicon the wrong sign. All are lines of O, C, Si, Ge or As, so no metal's line was checked, and none was measured at a lone defect in a bulk crystal. They are of the same bond at a surface, at an interface or in a film, where its strain, screening and charge differ. Our shift was too large in 13 of the 14 where our defect was charged (mostly O–H), and too small in 15 of the 22 where it was neutral. On 6 shifts between two forms of a guest, mostly in heavily doped or implanted samples, r²SCAN's mean miss was 2.55 eV (89%), with every sign right. Most of that miss is from two shifts in SiO₂ between forms of opposite charge, which it made about 2.5 times too large.", "known_error": "In our tests in r²SCAN, a cell about twice as large moved 35 shifts at 16 charged defects by a mean 0.02 eV (1.5% of their mean size) and at most 0.08, and 12 shifts at 6 neutral ones by a mean 0.04 eV (6%) and at most 0.15, at a deep defect in silicon. A cutoff of 600 eV with harder PAW files for the light elements moved 20 shifts by a mean 0.01 eV (0.7%). Like atoms' core levels in the perfect cells differ by up to 0.04 eV, and mostly by under 0.01, so a shift of under 0.1 eV means little. Searching 61 defects again, with three times the random moves, found a lower state at 7 of their 183 stable charges (4%).", "notes": ["With one k-point, atoms that should be alike beside a deep defect in silicon can differ in their places and shifts, and the most shifted of them is the one given. This host's narrow gap probably gives it the same error."], "lines": [{"line": "Sn 3d", "atom": "Sn1", "which": "the defect's own Sn", "neighbours_in_r²SCAN": "3 P at 2.61 Å and 1 O at 3.09 Å", "Bader_charge_in_r²SCAN_e": 0.69, "against": "the line of Sn_In(+1) in the same crystal", "shift_eV": {"r²SCAN": -1.24, "HSE06": -1.25, "PBEsol": -1.11}, "agreement_between_methods": "The three methods agree on the sign. They span 0.14 eV, or 12% of their mean size.", "parts_in_r²SCAN_eV": {"initial_state": -1.23, "screening": -0.01}, "alignment_and_images_included_in_r²SCAN_eV": -0.2, "reference_sites_in_r²SCAN": [{"neighbours": "4 P at 2.53 Å", "Bader_charge_e": 1.02}]}, {"line": "O 1s", "atom": "O2", "which": "the defect's own O", "neighbours_in_r²SCAN": "3 In at 2.17 Å", "Bader_charge_in_r²SCAN_e": -1.13, "against": "the line of O_P(+1) in the same crystal", "shift_eV": {"r²SCAN": -1.1, "HSE06": -1.12, "PBEsol": -0.99}, "agreement_between_methods": "The three methods agree on the sign. They span 0.13 eV, or 12% of their mean size.", "parts_in_r²SCAN_eV": {"initial_state": -1.38, "screening": 0.28}, "alignment_and_images_included_in_r²SCAN_eV": -0.15, "reference_sites_in_r²SCAN": [{"neighbours": "4 In at 2.34 Å", "Bader_charge_e": -1.14}]}, {"line": "In 3d", "atom": "In3", "which": "the In whose bonds the defect changes most, or one of several such, which is on or near a site of its own, 2.2 Å from the nearest part of the defect", "neighbours_in_r²SCAN": "1 O at 2.17 Å and 3 P at 2.55 to 2.59 Å", "Bader_charge_in_r²SCAN_e": 1.01, "against": "the line of In in the perfect crystal", "shift_eV": {"r²SCAN": 0.18, "HSE06": 0.2, "PBEsol": 0.14}, "agreement_between_methods": "The three methods agree on the sign. They span 0.06 eV, or 35% of their mean size.", "parts_in_r²SCAN_eV": {"initial_state": 0.06, "screening": 0.12}, "alignment_and_images_included_in_r²SCAN_eV": -0.01, "reference_sites_in_r²SCAN": [{"neighbours": "4 P at 2.56 Å", "Bader_charge_e": 0.82}]}], "structure_in_r²SCAN": {"shape": "One Sn lies 0.31 Å from a 4-fold site of In, with 3 P at 2.61 Å and 1 O at 3.09 Å. One O lies 0.84 Å from a 4-fold site of P, with 3 In at 2.17 Å. Those two atoms are 3.09 Å apart.", "largest_force_eV_per_Å": 0.02, "triplet_above_the_closed_shell_at_this_structure_and_k_point_eV": 1.51, "references": {"O_P(+1)": "One O lies on a 4-fold site of P, with 4 In at 2.34 Å.", "Sn_In(+1)": "One Sn lies on a 4-fold site of In, with 4 P at 2.53 Å."}, "primitive_cell_Å": ["2.9534 -2.9534 0.0000", "-2.9534 0.0000 -2.9533", "2.9534 2.9534 0.0000"], "supercell_matrix": [[-3, -6, -3], [-3, 0, 3], [-3, 0, -3]], "nearest_image_Å": 17.7}, "run_times": ["r²SCAN relaxation in VASP, with core levels and a triplet's single point, 3 runs (216 atoms): 1,685 to 2,052 s each on 16 vCPUs (AMD EPYC).", "r²SCAN relaxation of the perfect cell in VASP, with core levels (216 atoms): 463 s on 16 vCPUs (Intel Xeon).", "r²SCAN single point in VASP, and its Bader charges in critic2, 4 runs (216 atoms): 436 to 942 s each on 16 vCPUs (AMD EPYC, Intel Xeon).", "r²SCAN single points without a core hole and with each, in VASP, from a semilocal warm-up, 6 runs (216 atoms): 766 to 2,132 s each on 16 vCPUs (AMD EPYC, Intel Xeon).", "HSE06 single point without a core hole, in VASP, from a semilocal warm-up, 6 runs (216 atoms): 1,694 to 3,259 s each on 16 vCPUs (AMD EPYC, Intel Xeon).", "HSE06 single point with a core hole, in VASP, from a semilocal warm-up, 7 runs (216 atoms): 2,378 to 3,675 s each on 16 vCPUs (AMD EPYC, Intel Xeon).", "PBEsol single points without a core hole and with each, in VASP, from a semilocal warm-up, 6 runs (216 atoms): 555 to 1,439 s each on 16 vCPUs (AMD EPYC, Intel Xeon).", "PBEsol single point without a core hole, in VASP, from a semilocal warm-up (216 atoms): 196 s on 16 vCPUs (Intel Xeon)."]}